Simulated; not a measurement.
{"formula": "CdGaSbTe", "space_group": "R3m", "property": "Seebeck coefficient against doping and temperature", "of": {"carriers": "holes"}, "method": {"name": "Boltzmann equation at a constant relaxation time, on HSE06's bands with spin–orbit coupling, as our own script fitted them to its levels and r²SCAN's", "program": "The DFT code and BoltzTraP2 26.3.1", "known_error": "In our tests on five undoped semimetals at 300 K, it had the wrong sign in two, and missed the measured coefficients by 8 to 79 μV/K, while it gave another, Fe₂VAl, a false gap of about 1 eV. In later tests with the DFT code on ScAs and WSi₂, whose bands overlap by over 1 eV, it had the right signs, and missed their small coefficients by up to 7 μV/K. In our tests on 16 doped crystals with gaps under 1 eV in r²SCAN, it missed 66 measured coefficients by 20 μV/K in the median, and nine in ten by under 70."}, "notes": ["BoltzTraP2 interpolated the bands from 138 k-points that symmetry leaves distinct, and misses further points near the edges by about 2 meV.", "Each mass is that of one parabolic band with as many holes and the same conductivity or Seebeck coefficient. Those are of the holes alone, and count the undoped crystal's own among them.", "The values without an axis are for grains of all orientations side by side.", "While one sign of carrier conducts, the coefficient depends on how the relaxation time changes with energy, and not on its length. The second set of values has scattering in proportion to the density of states, which in doped crystals missed measurements by more, nearly always falling short, and sometimes had the wrong sign.", "Doping only moves the Fermi level in the static crystal's bands, which is crude at 10²¹ per cm³. Phonon drag and polarons are left out, and whether the crystal can be so doped or so heated isn't calculated.", "The remaining notes are on the crystal's structure and ground state.", "The ground state's two gaps alone don't show whether spin–orbit coupling has inverted the bands.", "Without spin–orbit coupling, a narrow gap in r²SCAN+rVV10 of a compound of Sb, Te, Hg or Tl can be too wide as well as too narrow.", "With spin–orbit coupling a gap in r²SCAN+rVV10 is usually too narrow, unless the bands are inverted, so it needn't be nearer the real one than the gap without."], "caution": "Some of these results are doubtful; see the notes after them.", "values": {"net_doping_per_cm3": [1e+18, 1e+19, 1e+20, 1e+21], "seebeck_coefficient_microvolt_per_K": {"300 K": [310, 158, 78, null], "600 K": [440, 282, 141, null], "900 K": [31, 343, 190, 71]}, "seebeck_coefficient_with_scattering_by_density_of_states_microvolt_per_K": {"300 K": [206, 53, 32, null], "600 K": [99, 153, 60, null], "900 K": [-274, 38, 91, 21]}, "seebeck_coefficient_by_axis_microvolt_per_K": {"a": {"300 K": [303, 149, 73, null], "600 K": [430, 271, 135, null], "900 K": [14, 333, 185, 69]}, "c": {"300 K": [385, 221, 95, null], "600 K": [497, 335, 160, null], "900 K": [108, 381, 208, 77]}}, "conductivity_over_relaxation_time_1e18_per_ohm_m_s": {"300 K": [0.12, 0.95, 6.4, null], "600 K": [0.082, 0.75, 6.1, null], "900 K": [0.18, 0.66, 5.8, 43]}, "conductivity_over_relaxation_time_by_axis_1e18_per_ohm_m_s": {"a": {"300 K": [0.17, 1.3, 7.5, null], "600 K": [0.1, 0.94, 7.2, null], "900 K": [0.22, 0.79, 6.7, 49]}, "c": {"300 K": [0.032, 0.33, 4.1, null], "600 K": [0.038, 0.38, 4.1, null], "900 K": [0.096, 0.4, 4.0, 33]}}, "undoped_seebeck_coefficient_microvolt_per_K": {"300 K": -457, "600 K": -272, "900 K": -195}, "undoped_seebeck_coefficient_with_scattering_by_density_of_states_microvolt_per_K": {"300 K": -696, "600 K": -355, "900 K": -235}, "undoped_seebeck_coefficient_by_axis_microvolt_per_K": {"a": {"300 K": -421, "600 K": -272, "900 K": -206}, "c": {"300 K": -623, "600 K": -273, "900 K": -139}}, "undoped_conductivity_over_relaxation_time_1e18_per_ohm_m_s": {"300 K": 0.0002, "600 K": 0.034, "900 K": 0.24}, "undoped_conductivity_over_relaxation_time_by_axis_1e18_per_ohm_m_s": {"a": {"300 K": 0.00025, "600 K": 0.042, "900 K": 0.31}, "c": {"300 K": 0.00011, "600 K": 0.018, "900 K": 0.12}}, "undoped_carriers_of_each_sign_per_cm3": {"300 K": 280000000000000.0, "600 K": 6.2e+16, "900 K": 5.5e+17}, "fermi_level_below_the_valence_band_top_eV": {"300 K": [-0.02, 0.05, 0.18, null], "600 K": [-0.13, -0.01, 0.16, null], "900 K": [-0.26, -0.09, 0.12, 0.49]}, "conductivity_mass_in_electron_masses": {"300 K": [0.23, 0.3, 0.44, null], "600 K": [0.35, 0.38, 0.46, null], "900 K": [0.43, 0.44, 0.49, 0.65]}, "seebeck_mass_in_electron_masses": {"300 K": [0.24, 0.3, 0.58, null], "600 K": [0.41, 0.44, 0.6, null], "900 K": [0.53, 0.55, 0.64, 0.81]}, "highest_power_factor_over_relaxation_time_1e10_W_per_m_K2_s": {"300 K": 3.8, "600 K": 13, "900 K": 25}, "doping_at_that_power_factor_per_cm3": {"300 K": 1e+20, "600 K": 2e+20, "900 K": 3e+20}, "seebeck_coefficient_at_that_power_factor_microvolt_per_K": {"300 K": 75, "600 K": 98, "900 K": 119}, "with_a_coefficient_of_at_least_100_microvolt_per_K": {"highest_power_factor_over_relaxation_time_1e10_W_per_m_K2_s": {"300 K": 3.5, "600 K": 13}, "doping_at_that_power_factor_per_cm3": {"300 K": 5e+19, "600 K": 2e+20}, "seebeck_coefficient_at_that_power_factor_microvolt_per_K": {"300 K": 100, "600 K": 101}}, "gap_of_these_bands_eV": 0.41}, "structure": {"cell": {"a": 4.419, "c": 22.231}, "sites": [["Cd", "3a", 0, 0, 0], ["Ga", "3a", 0, 0, 0.4945], ["Sb", "3a", 0, 0, 0.1249], ["Te", "3a", 0, 0, 0.6143]], "relaxed_in": "r²SCAN+rVV10", "starting_structure": "a calculated one, made by putting other elements into a structure from the Materials Project or the Crystallography Open Database and relaxing it with the learned potential PET-OMat"}, "ground_state": {"method": "r²SCAN+rVV10", "program": "dft", "energy_above_hull_meV_per_atom": 42, "magnetic_order": "none"}, "notes_on_the_results": {"notes": ["The bands are r²SCAN's, corrected by a fit to HSE06's own levels at 53 k-points. Near the edges the fit misses a point that is left out of it by about 4 meV, on average.", "The bands have a gap of 0.41 eV, against a gap of 0.10 eV in r²SCAN with spin–orbit coupling.", "Within 0.3 eV of their top, the valence bands have maxima at Γ (one valley) and at Γ (one valley, 0.12 eV lower).", "The undoped crystal's own electrons and holes change the coefficient by 10 μV/K or more up to 10¹⁸ per cm³ at 600 K and up to 10¹⁹ at 900 K, and the second set's often at heavier doping and lower temperature too. Those values hang on the gap, and on giving electrons and holes the same relaxation time.", "The undoped values hang on the gap, and the coefficient above all on the assumption that electrons and holes have the same relaxation time. At 300 and 600 K they hold only for a perfect crystal, since a real one's defects can outnumber so few carriers.", "A null Seebeck coefficient at one doping is where the Fermi level would lie over 0.5 eV beyond the gap, which wasn't calculated.", "The highest power factor is sought among the dopings of 10¹⁷ to 10²¹ per cm³ that give the coefficient the carriers' own sign, and leave the Fermi level within 0.5 eV of the gap. At 300 and 600 K its coefficient is under 100 μV/K in size, so the carriers' own conduction of heat would leave a poor thermoelectric."]}, "run_times": {"this_property": ["r²SCAN single point, 2 runs (4 atoms): 5 s (75 k-points) and 7 s (338 k-points) on 4 vCPUs (Intel Xeon 6975P-C).", "r²SCAN single point with band energies, 3 runs (4 atoms, 196 k-points): from 4 s (bands at 3 k-points) to 12 s (bands at 98 k-points) on 4 vCPUs, summing to 23 s.", "r²SCAN+SOC single point with band energies, 3 runs (4 atoms, 196 k-points): from 12 s (bands at 12 k-points) to 19 s (bands at 42 k-points) on 4 vCPUs (AMD EPYC), summing to 44 s.", "r²SCAN+SOC single point with band energies, 2 runs (4 atoms, 196 k-points): 10 s (bands at 47 k-points) and 12 s (bands at 65 k-points) on 16 vCPUs (AMD EPYC).", "Gaussian-process model of a hybrid's correction to the bands, 3 runs: 1 s each on 4 vCPUs (Intel Xeon), summing to 3 s.", "HSE06+SOC single point with band energies, 2 runs (4 atoms, 49 k-points, light settings): 85 s (bands at 25 k-points) and 2.1 min (bands at 20 k-points) on 16 vCPUs (AMD EPYC).", "BoltzTraP2, band interpolation and Boltzmann transport (4 atoms, 10 bands, 138 irreducible k-points): 11 s on 4 vCPUs (Intel Xeon).", "BoltzTraP2, band interpolation and search for valleys (4 atoms, 10 bands, 138 irreducible k-points): 10 s on 4 vCPUs (Intel Xeon).", "Together these used 69 vCPU-minutes."]}}